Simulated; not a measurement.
{"formula": "Sc3Co2ZnIn3", "space_group": "P-6", "property": "magnetic moments under pressure", "method": {"name": "r²SCAN, from cells of slightly less and more volume with the shape and atoms relaxed, at 0 K", "program": "dft", "known_error": "In our tests of r²SCAN on three strongly magnetic metals, the net moment's fall with pressure was within 12% of the measured one in two of them, but three times too small in YFe₂, and in 29 crystals whose d ln m/d ln V was 1 or more, another meta-GGA found no magnetic order in half, and typically differed by a factor of two in the rest."}, "notes": ["The remaining notes are on the crystal's structure and ground state.", "r²SCAN puts the magnetic metals Cr, Fe and Co too low in energy beside many of their compounds, so one that has been made can seem unstable, most of all where that element is among its competing phases.", "r²SCAN can give a metal moments that are too large, or that the real one lacks, and can choose the wrong order."], "caution": "Some of these results are doubtful; see the notes after them.", "structure": {"cell": {"a": 7.516, "c": 3.359}, "sites": [["Sc", "3j", 0.0341, 0.4098, 0], ["Co", "1a", 0, 0, 0], ["Co", "1d", "1/3", "2/3", 0.5], ["Zn", "1f", "2/3", "1/3", 0.5], ["In", "3k", 0.2753, 0.2654, 0.5]], "relaxed_in": "r²SCAN", "starting_structure": "a calculated one, made by putting other elements into a structure from the Materials Project or the Crystallography Open Database and relaxing it with the learned potential PET-OMat"}, "values": {"log_moment_slope_with_log_volume": 1.98, "hydrostatic_bulk_modulus_GPa": 91.0}, "ground_state": {"method": "r²SCAN", "program": "dft", "energy_above_hull_meV_per_atom": 37, "magnetic_order": "ferrimagnetic", "kind_of_order_is_decided_in_this_method": false}, "notes_on_the_results": {"notes": ["With 2% less and more volume (steps of 0.02 in ln V), and the shape and atoms relaxed, in the same magnetic order, the pressure changes by +1.90 and −1.74 GPa, which is a bulk modulus of 91.0 GPa. Each 1% of volume changes a by 0.27% and c by 0.46%.", "The integral of the spin density's size, which is 0.37 μB per atom, changes by −4.01% when squeezed and by +3.89% when stretched, so d ln m/d ln V is 1.98. The net moment changes by −0.016 and +0.011 μB per formula unit.", "Its elastic constants didn't settle whether the structure is mechanically stable, and these results are for it with its symmetry kept.", "The remaining notes are on the crystal's structure and ground state.", "The magnetic order is undecided, since the lowest states are too close to rank with confidence."]}, "run_times": {"this_property": ["r²SCAN relaxation in a fixed cell, 5 runs (9 atoms, 735 k-points, spin-polarised): from 17 s (1 step) to 47 s (3 steps) on 16 vCPUs (AMD EPYC), summing to 2.5 min."]}}